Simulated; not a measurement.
{"series": "The Sr–Tl system: Hall coefficients", "what_changes": "the structure, and the share of Tl where the formulas differ", "about": "These values are gathered from the members' own records, and the series may have further members that aren't given here. A pair of members is compared in the methods that have both. The methods disagree on it if two put it in opposite orders, each by more than any stated margin, and it's otherwise too close to tell if one is within that margin. Signs are counted likewise. A percentage is null where the mean size is within the margin. Agreement between methods doesn't show that they're right.", "quantities": [{"quantity": "the mean weak-field Hall coefficient at 295 K, for equal mean free paths, in 1e-10 m³/C", "methods_and_checks": ["Plane-wave PAW DFT, on perfect crystals at zero pressure, some of which may really be disordered, or stable only at another pressure or temperature. The main method is r²SCAN. Every method takes the main one's 0 K lattice. The transport is semiclassical, and the scattering isn't calculated: all states are assumed to have equal paths. The mean is a third of the Hall tensor's trace, and is negative for electrons. Our Hall coefficients missed their lab check, which was fixed beforehand for equal paths. In 15 nonmagnetic compounds at room temperature, two of them silicides and none an aluminide, the main method's differed from the measured ones by a median 59%, with one sign wrong, and 5 of 14 elements' signs were wrong too. For equal times the compounds' differed by 57%, with no sign wrong. With the phonons' own scattering they differed by 39%, with no sign wrong, in the 14 that gave a value. Most of the measurements are of films or were read off figures, and three doubtful ones were left out. Other studies of three of our worst misses, which we looked for only afterwards, differ from those used by up to tenfold and lie nearer to ours, so these figures may overstate our errors up to twofold."], "members": [{"member": "SrTl (Pm-3m)", "note": "In r²SCAN its bands' parts of the mean Hall coefficient for equal paths nearly cancel, so unequal scattering could change even its sign.", "r²SCAN": 0.587, "PBEsol": -0.486, "LAK": 0.664, "HSE06": -0.057, "r²SCAN with spin–orbit coupling": 0.146}, {"member": "Sr3Tl5 (Cmcm)", "note": "In HSE06 the program warned of a possible lower state, with a gap or unpaired spins, though true metals can get that warning too. None was searched for. For a field along at least one axis, the Hall coefficient's sign depends on the scattering.", "r²SCAN": -2.79, "PBEsol": -1.56, "LAK": -3.14, "HSE06": -3.07, "r²SCAN with spin–orbit coupling": 3.14}, {"member": "SrTl2 (P6_3/mmc)", "r²SCAN": -28.1, "PBEsol": -19.9, "LAK": -32.1, "HSE06": -29.2, "r²SCAN with spin–orbit coupling": -43.7}], "agreement": {"margin": 0.05, "all methods": {"on_each_member's_sign": {"agree": 1, "disagree": 2}, "on_each_pair's_order": {"agree": 2, "disagree": 1}}, "PBEsol against r²SCAN": {"on_each_member's_sign": {"agree": 2, "disagree": 1}, "on_each_pair's_order": {"agree": 3, "disagree": 0}, "mean_difference": 2.79, "mean_absolute_difference_as_percent_of_the_mean_size": 33.4, "mean_absolute_difference_in_changes_between_members_as_percent_of_their_mean_size": 32.3}, "LAK against r²SCAN": {"on_each_member's_sign": {"agree": 3, "disagree": 0}, "on_each_pair's_order": {"agree": 3, "disagree": 0}, "mean_difference": -1.42, "mean_absolute_difference_as_percent_of_the_mean_size": 14.1, "mean_absolute_difference_in_changes_between_members_as_percent_of_their_mean_size": 14.2}, "HSE06 against r²SCAN": {"on_each_member's_sign": {"agree": 2, "disagree": 1}, "on_each_pair's_order": {"agree": 3, "disagree": 0}, "mean_difference": -0.675, "mean_absolute_difference_as_percent_of_the_mean_size": 6.4, "mean_absolute_difference_in_changes_between_members_as_percent_of_their_mean_size": 2.9}, "r²SCAN with spin–orbit coupling against r²SCAN": {"on_each_member's_sign": {"agree": 2, "disagree": 1}, "on_each_pair's_order": {"agree": 2, "disagree": 1}, "mean_difference": -3.37, "mean_absolute_difference_as_percent_of_the_mean_size": 69.8, "mean_absolute_difference_in_changes_between_members_as_percent_of_their_mean_size": 75.1}}}, {"quantity": "the mean weak-field Hall coefficient at 295 K, for equal relaxation times, in 1e-10 m³/C", "methods_and_checks": ["Plane-wave PAW DFT, on perfect crystals at zero pressure, some of which may really be disordered, or stable only at another pressure or temperature. The main method is r²SCAN. Every method takes the main one's 0 K lattice. The transport is semiclassical, and the scattering isn't calculated: all states are assumed to have equal times. The mean is a third of the Hall tensor's trace, and is negative for electrons. Our Hall coefficients missed their lab check, which was fixed beforehand for equal paths. In 15 nonmagnetic compounds at room temperature, two of them silicides and none an aluminide, the main method's differed from the measured ones by a median 59%, with one sign wrong, and 5 of 14 elements' signs were wrong too. For equal times the compounds' differed by 57%, with no sign wrong. With the phonons' own scattering they differed by 39%, with no sign wrong, in the 14 that gave a value. Most of the measurements are of films or were read off figures, and three doubtful ones were left out. Other studies of three of our worst misses, which we looked for only afterwards, differ from those used by up to tenfold and lie nearer to ours, so these figures may overstate our errors up to twofold."], "members": [{"member": "SrTl (Pm-3m)", "note": "In r²SCAN its bands' parts of the mean Hall coefficient for equal paths nearly cancel, so unequal scattering could change even its sign.", "r²SCAN": 1.08, "PBEsol": 0.274, "LAK": 0.965, "HSE06": 0.82, "r²SCAN with spin–orbit coupling": 0.106}, {"member": "Sr3Tl5 (Cmcm)", "note": "In HSE06 the program warned of a possible lower state, with a gap or unpaired spins, though true metals can get that warning too. None was searched for. For a field along at least one axis, the Hall coefficient's sign depends on the scattering.", "r²SCAN": -2.07, "PBEsol": -1.51, "LAK": -2.56, "HSE06": -2.44, "r²SCAN with spin–orbit coupling": 0.573}, {"member": "SrTl2 (P6_3/mmc)", "r²SCAN": -26.8, "PBEsol": -22.0, "LAK": -29.8, "HSE06": -28.4, "r²SCAN with spin–orbit coupling": -43.7}], "agreement": {"margin": 0.05, "all methods": {"on_each_member's_sign": {"agree": 2, "disagree": 1}, "on_each_pair's_order": {"agree": 2, "disagree": 1}}, "PBEsol against r²SCAN": {"on_each_member's_sign": {"agree": 3, "disagree": 0}, "on_each_pair's_order": {"agree": 3, "disagree": 0}, "mean_difference": 1.52, "mean_absolute_difference_as_percent_of_the_mean_size": 20.6, "mean_absolute_difference_in_changes_between_members_as_percent_of_their_mean_size": 20.1}, "LAK against r²SCAN": {"on_each_member's_sign": {"agree": 3, "disagree": 0}, "on_each_pair's_order": {"agree": 3, "disagree": 0}, "mean_difference": -1.2, "mean_absolute_difference_as_percent_of_the_mean_size": 12.0, "mean_absolute_difference_in_changes_between_members_as_percent_of_their_mean_size": 10.3}, "HSE06 against r²SCAN": {"on_each_member's_sign": {"agree": 3, "disagree": 0}, "on_each_pair's_order": {"agree": 3, "disagree": 0}, "mean_difference": -0.743, "mean_absolute_difference_as_percent_of_the_mean_size": 7.4, "mean_absolute_difference_in_changes_between_members_as_percent_of_their_mean_size": 4.8}, "r²SCAN with spin–orbit coupling against r²SCAN": {"on_each_member's_sign": {"agree": 2, "disagree": 1}, "on_each_pair's_order": {"agree": 2, "disagree": 1}, "mean_difference": -5.08, "mean_absolute_difference_as_percent_of_the_mean_size": 68.5, "mean_absolute_difference_in_changes_between_members_as_percent_of_their_mean_size": 70.1}}}, {"quantity": "the transverse magnetoresistance at 295 K, in 10 T and for a path of 10 nm, in %", "methods_and_checks": ["Plane-wave PAW DFT, on perfect crystals at zero pressure, some of which may really be disordered, or stable only at another pressure or temperature. The main method is r²SCAN. Every method takes the main one's 0 K lattice. The transport is semiclassical, and the scattering isn't calculated: all states are assumed to have equal paths. It's a mean over three axes at right angles, and has no lab check."], "members": [{"member": "SrTl (Pm-3m)", "r²SCAN": 1.2, "PBEsol": 1.3, "LAK": 1.1, "HSE06": 1.4, "r²SCAN with spin–orbit coupling": 0.64}, {"member": "Sr3Tl5 (Cmcm)", "note": "In HSE06 the program warned of a possible lower state, with a gap or unpaired spins, though true metals can get that warning too. None was searched for.", "r²SCAN": 4.5, "PBEsol": 4.9, "LAK": 4.4, "HSE06": 4.5, "r²SCAN with spin–orbit coupling": 4.0}, {"member": "SrTl2 (P6_3/mmc)", "r²SCAN": 4.6, "PBEsol": 3.9, "LAK": 5.3, "HSE06": 4.5, "r²SCAN with spin–orbit coupling": 3.0}], "agreement": {"margin": 0.01, "all methods": {"on_each_member's_sign": {"agree": 3, "disagree": 0}, "on_each_pair's_order": {"agree": 2, "disagree": 1}}, "PBEsol against r²SCAN": {"on_each_member's_sign": {"agree": 3, "disagree": 0}, "on_each_pair's_order": {"agree": 2, "disagree": 1}, "mean_difference": -0.0667, "mean_absolute_difference_as_percent_of_the_mean_size": 11.7, "mean_absolute_difference_in_changes_between_members_as_percent_of_their_mean_size": 32.4}, "LAK against r²SCAN": {"on_each_member's_sign": {"agree": 3, "disagree": 0}, "on_each_pair's_order": {"agree": 3, "disagree": 0}, "mean_difference": 0.167, "mean_absolute_difference_as_percent_of_the_mean_size": 8.7, "mean_absolute_difference_in_changes_between_members_as_percent_of_their_mean_size": 23.5}, "HSE06 against r²SCAN": {"on_each_member's_sign": {"agree": 3, "disagree": 0}, "on_each_pair's_order": {"agree": 2, "disagree": 0, "too_close_to_tell": 1}, "mean_difference": 0.0333, "mean_absolute_difference_as_percent_of_the_mean_size": 2.9, "mean_absolute_difference_in_changes_between_members_as_percent_of_their_mean_size": 8.8}, "r²SCAN with spin–orbit coupling against r²SCAN": {"on_each_member's_sign": {"agree": 3, "disagree": 0}, "on_each_pair's_order": {"agree": 2, "disagree": 1}, "mean_difference": -0.887, "mean_absolute_difference_as_percent_of_the_mean_size": 25.8, "mean_absolute_difference_in_changes_between_members_as_percent_of_their_mean_size": 32.4}}}]}